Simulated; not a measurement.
{"formula": "Sr5NpN5", "space_group": "C2", "property": "altermagnetism and spin splitting", "method": {"name": "r²SCAN", "program": "dft", "known_error": "Its classing of a given order agreed with a second analysis for all 137 antiferromagnets in our tests, so it is as sure as the calculated order and structure."}, "notes": ["These values belong to the calculated collinear order, which may well not be the real one, and another order would have others.", "The values leave out spin–orbit coupling.", "The remaining notes are on the crystal's structure and ground state.", "A partly filled 5f shell has several states in r²SCAN, and a calculation can end in one that is up to 0.1 eV per atom above the lowest, with another gap and another ranking of the magnetic orders.", "The moments on neptunium are the spins alone, without the orbital moment, which opposes the spin and is usually as large or larger. The real moments on neptunium, and their order, may be quite different, or they may vanish.", "r²SCAN puts the filled 5f levels of neptunium too high and the empty ones too low, so the real gap may be much wider than r²SCAN's.", "r²SCAN can choose the wrong magnetic order, or give one to a crystal that really has none."], "values": {"is_altermagnet": false, "largest_spin_moment_within_a_sphere_μB": 1.21}, "structure": {"cell": {"a": 11.64, "b": 5.275, "c": 7.319, "beta": 108.68}, "sites": [["Sr", "2a", 0, 0, 0], ["Sr", "4c", 0.1695, 0.5015, 0.3458], ["Sr", "4c", 0.1756, 0.5037, 0.8125], ["Np", "2b", 0, 0.9873, 0.5], ["N", "2b", 0, 0.5672, 0.5], ["N", "4c", 0.1411, 0.0052, 0.782], ["N", "4c", 0.137, 0.0025, 0.358]], "relaxed_in": "r²SCAN", "starting_structure": "a calculated one from the Alexandria database"}, "ground_state": {"method": "r²SCAN", "program": "dft", "energy_above_hull_meV_per_atom": 40, "magnetic_order": "antiferromagnetic"}, "notes_on_the_results": {"notes": ["In the calculated order, spins are opposed in all of the Np–Np pairs at 5.28 Å and in half at 6.39 Å. The real crystal's pattern can be another.", "It isn't an altermagnet, since a translation takes one spin's atoms to the other's, which makes the two spins' bands the same at every k-point. None of the orders that were searched is one."]}}